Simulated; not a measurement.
{"formula": "Bi8Se9", "space_group": "R-3m", "property": "dilute substitutional solute", "of": {"solute": "Mn"}, "method": {"name": "r²SCAN+rVV10 supercell, relaxed in a fixed cell and corrected for its strain", "program": "dft", "known_error": "In pure non-magnetic metals, plain r²SCAN missed 22 measured heats of solution by 0.13 eV on average and up to 0.5, 32 changes of volume by 0.6 Å³ and up to 3.8, with transition metals' the worst, and 18 bindings with a vacancy by 0.07 eV and up to 0.2, and all three heats at saturation were 0.3 to 0.7 eV too high; no compound was checked."}, "notes": ["One atom of Mn took the place of one of Bi or Se in a supercell of 136 atoms that repeats every 11.1 Å, and the atoms were relaxed in the fixed cell. Each of nine unlike sites was calculated.", "An element's sites are numbered in the order in which the structure lists them.", "The values leave out spin–orbit coupling."], "caution": "Some of these results are doubtful; see the notes after them.", "structure": {"cell": {"a": 4.19, "c": 99.802}, "sites": [["Bi", "6c", 0, 0, 0.1154], ["Bi", "6c", 0, 0, 0.1755], ["Bi", "6c", 0, 0, 0.3525], ["Bi", "6c", 0, 0, 0.4106], ["Se", "3a", 0, 0, 0], ["Se", "6c", 0, 0, 0.0621], ["Se", "6c", 0, 0, 0.2367], ["Se", "6c", 0, 0, 0.2989], ["Se", "6c", 0, 0, 0.4643]], "relaxed_in": "r²SCAN+rVV10", "starting_structure": "a calculated one from the Materials Project"}, "values": {"replaces": "Bi", "site": ["Bi", "6c", 0, 0, 0.1154], "heat_of_solution_from_its_element_eV": -0.94, "chemical_potential_of_the_replaced_atom_for_that_heat_from_its_element_eV": 0.0, "heat_of_solution_at_saturation_eV": 0.19, "change_of_volume_Å3_per_solute_atom": -16.6, "solute_moment_μB": 4.4}, "ground_state": {"method": "r²SCAN+rVV10", "program": "dft", "energy_above_hull_meV_per_atom": 4, "magnetic_order": "none"}, "notes_on_the_results": {"notes": ["Its heat of solution on Bi1 is −0.94 eV, counted from antiferromagnetic δ-Mn (space group Im-3m, lower in r²SCAN+rVV10 than its usual form), so dissolving it gives off heat. That is for the growth of the host that favours the solute most, with a chemical potential, counted from the element at 0 K, of 0.00 eV for Bi, in equilibrium with elemental Bi. The heat would be −0.89 eV on Bi4, −0.76 eV on Bi3, 0.89 eV on Bi2, 0.97 eV on Se2, 1.15 eV on Se4, 1.19 eV on Se5, 2.69 eV on Se3 and 2.90 eV on Se1, in the growth that favours each. At saturation the heat on Bi1 is 0.19 eV, with chemical potentials, counted from the elements at 0 K, of −1.13 eV for Mn and 0.00 eV for Bi, in equilibrium with elemental Bi, solid Bi₂Se₃ from the Materials Project and solid MnSe from the Materials Project. The higher the heat at saturation, the less dissolves.", "With the Mn on Bi1, relaxing moves the nearest atoms: 6 Se by 0.18 Å inwards on average. The Mn ends 0.12 Å off the site, and as nearest neighbours has 6 Se at 2.71 to 2.86 Å. By the cell's stress and the host's bulk modulus, each atom of Mn would shrink the crystal by 16.6 Å³, or 56% of a mean atom's volume. The solute is set against the supercell relaxed without it, which lies 0.03 eV above the undistorted crystal. The Mn has a moment of 4.43 μB. A real solute's may fluctuate or be screened, which this calculation can't show, and its size and heat depend on it. The cell has a net moment of 4.99 μB, along the solute's.", "On Bi4 the Mn would change the volume by −16.6 Å³, has a moment of 4.42 μB, and has 6 Se at 2.69 to 2.90 Å. On Bi3 it would change the volume by −19.2 Å³, has a moment of 4.43 μB, and has 6 Se at 2.70 to 2.89 Å. On Bi2 it would change the volume by −10.3 Å³, ends 0.79 Å off the site, has a moment of 4.22 μB, and has 3 Se at 2.83 to 2.94 Å and 3 Bi at 2.98 Å. On Se2 it would change the volume by −9.1 Å³, ends 1.00 Å off the site, has a moment of 4.16 μB, and has 3 Se at 2.74 Å and 3 Bi at 3.10 Å.", "No site between the atoms was calculated. Each cell was relaxed again after the Mn had been pushed 0.3 Å off its place, so that no symmetry could hold it. That gained no more than 0.02 eV. A lower form may still have been missed. Zero-point motion and the entropy of vibrations are left out.", "Only the neutral solute was calculated. The host's bands only touch or overlap slightly, so the real crystal may have a gap, and a charged solute may then cost less.", "The remaining notes are on the crystal's structure and ground state.", "The ground state's bands, in r²SCAN+rVV10, touch or overlap only slightly, and that functional can close a real gap.", "Spin–orbit coupling takes the ground state's density of states at the Fermi level from 0.04 to 0.09 per eV per atom."]}, "run_times": {"this_property": ["Choice of a supercell: 2 s on 16 vCPUs (AMD EPYC).", "r²SCAN+rVV10 single point (17 atoms, 96 k-points): 29 s on 16 vCPUs (AMD EPYC).", "r²SCAN+rVV10 single point, 29 runs: from 28 s (17 atoms, 96 k-points) to 11 min (136 atoms, 12 k-points, spin-polarised) on 16 vCPUs (AMD EPYC), summing to 2.8 h.", "r²SCAN+rVV10 relaxation in a fixed cell, 36 runs (136 atoms, 4 k-points): from 2.0 min (5 steps) to 26 min (27 steps) on 16 vCPUs (AMD EPYC), summing to 5.2 h.", "Together these used 128 vCPU-hours.", "Its runs, timed or not, include those on the perfect crystal, but not any shared ones behind its elements' energies and its competing phases."]}}